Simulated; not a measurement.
{"material": "amorphous Sb₅₂Ge₁₄S₃₄", "family": "selector and phase-change alloys", "design": {"base": "Sb", "second": "S", "second_percent": 34, "third": "Ge", "third_percent": 14, "fourth": null, "fourth_percent": 0}, "nominal_atomic_percent": {"Ge": 14.0, "S": 34.0, "Sb": 52.0}, "method": "One cell of this glass, which learned potentials quenched from the melt and DFT then relaxed. One cell's values scatter about the glass's. The melts were cooled under a load, which was chosen to bring six trial glasses near their measured densities. So fast a quench leaves more disorder than a real glass has, and the composition may really crystallise or unmix. The cells were relaxed in r²SCAN+rVV10 at one k-point, without spin, first by VASP and then more tightly by our DFT code, which moved this cell's atoms by up to 0.10 Å. The density, the neighbours, the spectrum and HSE06's levels are our DFT code's, of the cells as it left them. The moduli, the formation energy and any dielectric constant are VASP's, of the cells as VASP had left them. A cell counts as relaxed if no force is over 0.15 eV/Å. A learned potential proposes how the ions follow a strain or a field, and directions in which it slides are pinned. That can leave one cell's modulus a fifth too high. The moduli are Voigt's averages, an upper bound. Neighbours are counted within 0.4 Å of the sum of their covalent radii but not across four-membered rings, and their means are over the atoms. The mean bond length averages each kind of bond's median. The formation energy is from the elements' crystals and molecules, whose runs had their own cutoff and k-meshes, with no correction. The electrons' responses are plain r²SCAN's. The spectrum is our DFT code's, of independent electrons on a 2×2×2 mesh, with the empty bands raised by HSE06's shift. Tauc's line is fitted where α is 100,000 to 400,000 per cm. The index is at 1550 nm, from that spectrum alone. The index leaves out the defects' absorption, below the Tauc gap or under 0.25 eV in r²SCAN. A nearly gapless cell's index can be a fifth from the others'. In plain r²SCAN this cell's gap is 0.37 eV at Γ, but 0.07 eV on the spectrum's mesh, so a gap at Γ overstates its band gap.", "check_against_measurements": {"summary": "Against measurements on chalcogenide films and glasses, this method's mean error, and its root-mean-square error in a change, were: density 3% low and 4% (32 cases, and 1 with no value); Young's modulus 14% low and 20% (32 cases); index 7% high and 11% (18 cases); dielectric constant κ 4% high and 24% (8 cases, and 2 with no value); Tauc gap 22% low and 29% (27 cases). Over amorphous materials of all sorts, they were 1% high and 2% for 50 bond lengths, and 1% high and 13% for 53 coordination numbers. Between like materials the Tauc gap did no better than predicting no change. There were too few cases to judge dielectric constant κ. No formation energy or thermal conductivity was compared. The check didn't have our DFT code's relaxation, spectra and levels, so the errors with those are untested.", "properties": {"density": {"bar": "met", "least_change_taken_as_resolved": "10%"}, "Young's modulus": {"bar": "missed, with an error in a change of 20%, against a bar of 13% and 44% for predicting no change", "least_change_taken_as_resolved": "22%"}, "refractive index": {"bar": "missed, with an error in a change of 11%, against a bar of 3.5% and 22% for predicting no change", "least_change_taken_as_resolved": "13%"}, "mean bond length": {"bar": "missed, with an error in a change of 2.7% among films, against a bar of 2% and 22% for predicting no change", "least_change_taken_as_resolved": "4%"}, "mean coordination number": {"bar": "missed, with an error in a change of 13% (15% among films), against a bar of 10% and 69% for predicting no change", "least_change_taken_as_resolved": "17%"}}, "failed": {"Tauc gap, between like materials": "an error in a change of 29%, against a bar of 9% and 24% for predicting no change"}}, "atoms_in_the_cell": {"Ge": 14, "S": 34, "Sb": 52}, "density_g_per_cm3": 4.896, "youngs_modulus_gpa": null, "mean_coordination": 2.98, "mean_bond_length_angstrom": 2.634, "formation_energy_ev_per_atom": -0.054, "refractive_index": null, "bulk_modulus_gpa": null, "shear_modulus_gpa": null, "hse06_gap_between_levels_at_gamma_ev": 0.512, "failures": ["It gave no response to a field. The electrons didn't reach self-consistency."], "structure_from_the_learned_potential": {"cubic_cell_side_angstrom": 14.122, "positions_angstrom": {"Ge": [[9.924, 1.644, 1.964], [5.801, 1.739, 10.626], [8.64, 13.847, 9.507], [13.69, 10.761, 11.19], [4.154, 13.809, 8.088], [10.551, 13.314, 0.244], [3.645, 6.417, 8.945], [12.706, 3.77, 9.868], [2.69, 13.524, 0.764], [7.196, 0.624, 6.406], [10.717, 12.53, 11.183], [12.325, 4.015, 6.393], [7.55, 6.649, 4.431], [4.49, 10.17, 8.751]], "S": [[11.713, 14.011, 1.96], [3.806, 0.6, 2.354], [10.627, 8.135, 0.957], [13.747, 5.525, 9.157], [0.934, 11.056, 12.906], [11.055, 4.486, 11.189], [11.84, 2.641, 8.109], [4.934, 3.313, 9.284], [2.101, 0.437, 8.342], [5.14, 13.755, 10.106], [0.596, 4.263, 14.097], [6.385, 12.1, 1.6], [13.856, 2.224, 11.009], [0.196, 7.866, 0.029], [1.678, 0.77, 13.464], [3.902, 11.764, 7.244], [9.778, 11.243, 0.231], [7.977, 1.834, 9.733], [0.182, 8.997, 10.012], [7.608, 12.934, 7.755], [11.452, 10.412, 11.263], [2.945, 8.531, 8.128], [8.478, 12.683, 11.42], [2.336, 9.6, 4.914], [4.126, 12.44, 13.549], [4.157, 10.489, 10.905], [4.959, 0.97, 6.452], [10.856, 13.628, 9.254], [11.982, 13.577, 12.673], [10.933, 3.28, 0.542], [14.04, 12.477, 9.814], [8.787, 0.482, 0.222], [6.433, 10.142, 4.484], [7.321, 13.722, 4.353]], "Sb": [[5.987, 1.925, 13.376], [6.653, 8.838, 7.966], [6.318, 8.208, 0.81], [9.01, 10.528, 6.221], [6.025, 7.101, 10.154], [11.661, 2.406, 4.343], [9.646, 8.348, 4.461], [8.85, 9.765, 9.515], [3.738, 5.307, 6.445], [11.092, 0.054, 5.898], [11.927, 10.395, 6.938], [2.573, 2.868, 8.399], [5.192, 6.917, 3.151], [1.861, 5.928, 10.96], [11.881, 10.367, 3.435], [10.214, 7.239, 9.218], [0.958, 12.132, 2.191], [12.816, 5.893, 0.194], [0.178, 2.031, 3.154], [3.791, 3.585, 0.196], [0.706, 5.028, 6.228], [13.802, 8.167, 3.657], [10.916, 6.495, 6.455], [9.537, 12.409, 4.081], [12.56, 5.658, 3.05], [4.442, 5.713, 12.502], [13.17, 12.313, 5.235], [6.815, 5.173, 6.535], [2.153, 7.545, 1.565], [4.218, 8.142, 5.777], [13.717, 2.006, 0.236], [3.047, 10.148, 2.646], [9.888, 7.281, 12.791], [7.636, 4.043, 12.346], [10.119, 2.526, 12.414], [8.04, 5.311, 9.189], [0.387, 10.642, 8.188], [7.916, 10.325, 2.431], [8.462, 2.945, 5.612], [2.063, 3.075, 11.161], [2.629, 12.429, 11.586], [13.505, 7.747, 6.44], [5.26, 12.191, 3.757], [12.013, 10.098, 0.529], [1.159, 4.724, 3.399], [7.288, 2.796, 2.955], [3.835, 8.299, 13.462], [4.633, 4.121, 2.952], [8.031, 5.869, 0.36], [7.673, 8.92, 12.039], [2.065, 14.073, 4.067], [9.064, 5.023, 2.946]]}}, "structure_relaxed_by_dft": {"cubic_cell_side_angstrom": 14.197, "positions_angstrom": {"Ge": [[10.028, 1.635, 2.025], [5.804, 1.749, 10.521], [8.765, 14.026, 9.607], [13.873, 10.73, 10.909], [4.123, 13.809, 8.118], [10.611, 13.397, 0.274], [3.86, 6.36, 8.995], [12.883, 3.685, 9.895], [2.665, 13.566, 0.747], [7.188, 0.67, 6.53], [10.877, 12.689, 11.26], [12.347, 4.139, 6.489], [7.619, 6.649, 4.2], [4.478, 10.196, 8.787]], "S": [[11.775, 14.069, 2.013], [3.737, 0.543, 2.39], [10.585, 8.168, 1.034], [13.932, 5.452, 9.186], [0.883, 10.998, 12.759], [11.311, 4.479, 11.288], [12.096, 2.557, 8.112], [5.016, 3.239, 9.044], [2.106, 0.446, 8.386], [5.191, 13.82, 10.101], [0.566, 4.292, 14.119], [6.456, 12.371, 1.711], [14.073, 2.171, 11.051], [0.077, 7.934, 0.063], [1.648, 0.768, 13.545], [3.817, 11.766, 7.286], [9.786, 11.352, 0.268], [8.012, 1.913, 9.761], [14.07, 8.702, 10.003], [7.824, 13.094, 7.811], [11.598, 10.584, 11.182], [3.048, 8.48, 8.161], [8.626, 12.791, 11.47], [2.439, 9.509, 4.934], [4.019, 12.437, 13.617], [4.154, 10.686, 10.903], [4.927, 0.831, 6.444], [11.002, 14.034, 9.488], [12.121, 13.625, 12.842], [11.074, 3.281, 0.559], [0.316, 12.285, 9.561], [8.898, 0.564, 0.18], [6.427, 10.339, 4.599], [7.451, 13.903, 4.475]], "Sb": [[6.057, 1.987, 13.215], [6.693, 8.834, 8.121], [6.103, 8.549, 0.65], [9.448, 10.465, 6.33], [6.01, 7.356, 10.532], [11.813, 2.516, 4.322], [9.769, 8.3, 4.519], [8.921, 9.741, 9.611], [3.842, 5.326, 6.429], [11.218, 0.091, 5.792], [12.006, 11.191, 7.504], [2.616, 2.88, 8.446], [5.227, 6.972, 3.016], [1.911, 5.95, 10.932], [11.931, 10.457, 3.519], [10.2, 7.128, 9.465], [0.89, 12.171, 2.132], [12.856, 5.884, 0.184], [0.228, 2.133, 3.144], [3.841, 3.5, 0.166], [0.784, 5.115, 6.235], [13.876, 8.306, 3.798], [10.19, 6.167, 6.651], [9.546, 12.423, 4.18], [12.632, 5.797, 3.067], [4.368, 5.821, 12.712], [13.318, 12.433, 5.296], [7.108, 5.393, 6.599], [2.081, 7.777, 1.551], [4.378, 8.095, 5.683], [13.767, 2.02, 0.224], [3.065, 10.321, 2.696], [9.74, 7.275, 13.027], [7.921, 4.047, 12.485], [10.359, 2.499, 12.476], [7.886, 5.371, 9.713], [0.291, 9.684, 7.768], [7.765, 10.406, 2.497], [8.407, 2.978, 5.739], [2.154, 3.12, 11.233], [2.453, 12.52, 11.548], [13.287, 7.44, 6.444], [5.327, 12.427, 3.856], [11.981, 10.122, 0.541], [1.194, 4.882, 3.337], [7.326, 2.851, 3.04], [3.585, 8.481, 13.429], [4.677, 4.155, 2.931], [7.745, 5.874, 0.462], [7.812, 9.166, 12.253], [1.891, 14.1, 4.057], [9.21, 4.992, 2.801]]}}, "structure_as_vasp_had_left_it": {"cubic_cell_side_angstrom": 14.198, "positions_angstrom": {"Ge": [[10.027, 1.642, 2.043], [5.765, 1.757, 10.534], [8.712, 13.99, 9.641], [13.862, 10.726, 10.929], [4.093, 13.815, 8.108], [10.61, 13.402, 0.299], [3.828, 6.365, 8.978], [12.874, 3.66, 9.911], [2.666, 13.565, 0.761], [7.207, 0.671, 6.598], [10.856, 12.696, 11.289], [12.376, 4.135, 6.508], [7.649, 6.697, 4.163], [4.462, 10.194, 8.779]], "S": [[11.777, 14.066, 2.043], [3.75, 0.544, 2.396], [10.613, 8.173, 1.04], [13.909, 5.452, 9.222], [0.883, 10.987, 12.776], [11.256, 4.446, 11.257], [12.157, 2.517, 8.102], [4.99, 3.238, 9.035], [2.065, 0.449, 8.355], [5.135, 13.83, 10.114], [0.571, 4.288, 14.125], [6.474, 12.374, 1.714], [14.066, 2.161, 11.09], [0.075, 7.921, 0.062], [1.662, 0.768, 13.547], [3.774, 11.763, 7.289], [9.802, 11.342, 0.274], [7.973, 1.891, 9.772], [14.046, 8.702, 10.003], [7.771, 13.031, 7.865], [11.583, 10.588, 11.203], [3.028, 8.481, 8.159], [8.605, 12.776, 11.525], [2.449, 9.505, 4.911], [4.021, 12.419, 13.633], [4.177, 10.689, 10.905], [4.926, 0.816, 6.437], [10.955, 14.038, 9.511], [12.113, 13.647, 12.857], [11.083, 3.261, 0.548], [0.314, 12.275, 9.566], [8.879, 0.556, 0.221], [6.44, 10.312, 4.574], [7.447, 13.889, 4.52]], "Sb": [[6.048, 1.997, 13.23], [6.68, 8.846, 8.081], [6.118, 8.548, 0.577], [9.437, 10.473, 6.334], [5.997, 7.316, 10.464], [11.823, 2.556, 4.322], [9.813, 8.366, 4.47], [8.907, 9.752, 9.583], [3.898, 5.323, 6.417], [11.201, 0.149, 5.82], [11.987, 11.236, 7.532], [2.585, 2.881, 8.428], [5.237, 6.978, 2.982], [1.888, 5.943, 10.924], [11.965, 10.486, 3.54], [10.209, 7.135, 9.425], [0.892, 12.171, 2.156], [12.85, 5.869, 0.182], [0.242, 2.125, 3.151], [3.83, 3.514, 0.18], [0.798, 5.117, 6.261], [13.903, 8.304, 3.79], [10.279, 6.18, 6.605], [9.538, 12.437, 4.196], [12.63, 5.794, 3.074], [4.378, 5.802, 12.676], [13.319, 12.515, 5.354], [7.134, 5.42, 6.559], [2.106, 7.76, 1.523], [4.402, 8.101, 5.645], [13.766, 2.014, 0.222], [3.078, 10.312, 2.668], [9.818, 7.263, 13.012], [7.867, 4.1, 12.463], [10.283, 2.495, 12.48], [7.903, 5.351, 9.624], [0.268, 9.724, 7.782], [7.829, 10.42, 2.486], [8.441, 3.009, 5.69], [2.153, 3.104, 11.231], [2.464, 12.509, 11.565], [13.3, 7.449, 6.44], [5.347, 12.412, 3.861], [12.011, 10.132, 0.561], [1.201, 4.877, 3.35], [7.3, 2.837, 3.015], [3.577, 8.469, 13.366], [4.667, 4.157, 2.953], [7.813, 5.912, 0.481], [7.838, 9.104, 12.237], [1.919, 14.102, 4.086], [9.23, 4.951, 2.857]]}}, "notes_on_the_results": {"why_null": "Values of refractive_index that aren't known to be sound are left out. Values of youngs_modulus_gpa, bulk_modulus_gpa and shear_modulus_gpa that aren't known to be sound are left out."}, "run_times": ["melt and quench on a learned NEP in LAMMPS, and an anneal on PET-MAD-S 1.6, 6 runs (100 atoms): 1,164 to 1,239 s each on 4 vCPUs (AMD EPYC).", "r²SCAN+rVV10 relaxation in our DFT code, 6 runs (100 atoms): 45 to 89 s each on 8 vCPUs (AMD EPYC).", "r²SCAN optical spectrum and HSE06 levels in our DFT code, 6 runs (100 atoms): 93 to 144 s each on 16 vCPUs (AMD EPYC, Intel Xeon)."]}